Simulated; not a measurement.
{"formula": "ZnSiAsP", "space_group": "I2_12_12_1", "property": "point defect", "of": {"defect": "C on As's site"}, "method": {"name": "r²SCAN supercell at one k-point, searched from several starting structures in PBEsol, corrected for its size, and set against HSE06's band edges", "program": "VASP 6.6.1, with our DFT code for the band edges and the permittivity, and pydefect 0.10.1 for the correction", "known_error": "Twenty-four acceptors' levels were 0.26 eV from measured ones on average, and mostly too deep; formation energies were 0.5 eV off for Schottky and Frenkel pairs, nearly all in halides, and a like calculation of neutral oxygen vacancies was 0.8 eV off."}, "notes": ["Charges from +1 to −1 were calculated, in a supercell of 48 atoms whose images lie 10.2 Å apart. There, at one mean-value k-point, away from Γ, VASP relaxed eight defect structures with PBEsol, and then, with r²SCAN, the best at each charge that the defect held. A relaxation stops, often at its first step in the second functional, once it is predicted to gain under 4 meV more in the first or 8 meV in the second, and that gain is counted. One that runs out of steps may have up to 50 meV left. The size correction (after Kumagai and Oba) uses a static permittivity of 11.9.", "Only the nearest neighbours are listed, so longer bonds may be left out.", "The remaining notes are on the crystal's structure and ground state.", "The gap in r²SCAN is typically 20 to 30% too narrow, by our tests."], "structure": {"cell": {"a": 5.471, "b": 5.509, "c": 10.694}, "sites": [["Zn", "4c", 0, 0.25, 0.1175], ["Si", "4c", 0, 0.25, 0.6213], ["As", "4a", 0.26, 0, 0.25], ["P", "4b", 0.25, 0.5197, 0]], "relaxed_in": "r²SCAN", "starting_structure": "a calculated one from the Materials Project"}, "values": {"host_band_gap_eV": 1.81, "stable_charges": [0, -1], "transition_levels": [{"charges": "0/-1", "above_valence_band_eV": 0.04, "below_conduction_band_eV": 1.78, "kind": "shallow acceptor"}], "formation_energy_with_fermi_level_at_valence_band_top_eV": {"0": 2.46, "-1": 2.5}, "formation_energy_with_fermi_level_in_mid_gap_eV": 1.59, "growth_for_these_energies": {"favours_the_defect": "most", "chemical_potentials_from_elements_at_0_K_eV": {"C": -0.15, "As": -0.23}, "in_equilibrium_with": ["the phases into which the crystal would decompose, in its place", "solid ZnSiAs₂ from the Materials Project", "solid Zn₃As₂ from the Materials Project", "solid ZnAs₂ from the Materials Project", "solid SiC from the Materials Project"]}}, "ground_state": {"method": "r²SCAN", "program": "our DFT code", "energy_above_hull_meV_per_atom": 8, "magnetic_order": "none"}, "notes_on_the_results": {"notes": ["Aligned by the mean electrostatic potential, HSE06's valence-band top lies 0.27 eV below r²SCAN's, and its conduction-band bottom 0.12 eV above r²SCAN's, whose gap is 1.42 eV with the supercell's settings. Unless it is said below, a deep level stays put while those edges move, so its depth changes by that edge's shift.", "The level (0/−1) is shallow: no deeper state of its hole was found by a search that began in PBEsol, and a hydrogen-like model with a calculated band mass of 0.41 free-electron masses binds it by roughly 0.039 eV.", "At a charge of −1, it has 2 Si at 1.87 Å and 2 Zn at 2.09 Å, where As had 2 Si at 2.35 Å and 2 Zn at 2.44 Å.", "These energies put the crystal 8 meV per atom above its competing phases of other formulas, which is within the functional's error, so it is taken as level with them, which narrows the chemical potentials' range or fixes them."]}, "run_times": {"this_property": ["Our DFT code, r²SCAN single point (8 atoms, 72 k-points): 11 s on 4 vCPUs (Intel Xeon Platinum 8259CL).", "Our DFT code, HSE06 single point with band energies (8 atoms, 5×5×5 k-mesh, bands at 3 k-points): 69 s on 16 vCPUs (AMD EPYC).", "Our DFT code, r²SCAN single point with band energies (8 atoms, 128 k-points, bands at 4 k-points): 10 s on 4 vCPUs (AMD EPYC).", "Our DFT code, r²SCAN DFPT Γ-point phonons, permittivity and Born charges with their ground state (8 atoms, 128 k-points, 432-point k-mesh for the density and further k-points of its own for the field's response): 43 s on 16 vCPUs (AMD EPYC).", "pydefect, finite-size charge corrections, 7 runs: 2 to 4 s each on 4 vCPUs, summing to 16 s.", "Its runs, timed or not, include those on the perfect crystal, and any on an element, but not those behind its hull of competing phases."]}}